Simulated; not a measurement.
{"formula": "Cs(H3PO4)(H2PO4)", "space_group": "P2_1/c", "property": "band gap", "method": {"name": "HSE06, without phonons or spin–orbit coupling, but for the values that name the coupling", "program": "dft"}, "notes": ["Coordinates of k are in the reciprocal axes of the conventional cell."], "caution": "The crystal's structure or ground state is in some doubt; see the notes after the results.", "values": {"band_gap_eV": 7.45, "gap_type": "indirect, but nearly direct", "valence_top_at": "zone-boundary point k = (0.5, 0.5, −0.5)", "conduction_bottom_at": "Γ", "least_direct_gap_eV": 7.47, "least_direct_gap_at": "Γ", "band_gap_with_spin_orbit_eV": 7.45}, "structure": {"cell": {"a": 10.891, "b": 7.775, "c": 9.516, "beta": 96.22}, "sites": [["Cs", "4e", 0.2332, 0.1794, 0.0516], ["H", "4e", 0.0593, 0.5109, 0.84], ["H", "4e", 0.0968, 0.7335, 0.5241], ["H", "4e", 0.2637, 0.5511, 0.2044], ["H", "4e", 0.4244, 0.703, 0.464], ["H", "4e", 0.4299, 0.5134, 0.8288], ["P", "4e", 0.0722, 0.6875, 0.2409], ["P", "4e", 0.4396, 0.6975, 0.1791], ["O", "4e", 0.0592, 0.1172, 0.3172], ["O", "4e", 0.0609, 0.7026, 0.8702], ["O", "4e", 0.1127, 0.6877, 0.6239], ["O", "4e", 0.1611, 0.5376, 0.2664], ["O", "4e", 0.3472, 0.5489, 0.1501], ["O", "4e", 0.4214, 0.6592, 0.5639], ["O", "4e", 0.4322, 0.7143, 0.8188], ["O", "4e", 0.4301, 0.1167, 0.3344]], "relaxed_in": "r²SCAN", "starting_structure": "a calculated one from the Materials Cloud three-dimensional crystals database, as copied in the data set Massive Atomic Diversity"}, "ground_state": {"method": "r²SCAN", "program": "dft", "energy_above_hull_meV_per_atom": 0, "band_gap_eV": 6.32, "magnetic_order": "none"}, "notes_on_the_results": {"notes": ["Spin–orbit coupling doesn't change the gap in r²SCAN on this structure, and so is taken not to change HSE06's.", "The remaining notes are on the crystal's structure and ground state.", "Learned potentials relaxed some other structures of this formula and put them higher, and DFT didn't calculate them, so one may still be lower."], "on_the_method": {"known_error": "In our tests on 19 crystals other than halides to which it gave over 6 eV, HSE06 missed the measured gap, mostly an edge of absorption, by 0.65 eV on average, and was usually too narrow."}}, "run_times": {"this_property": ["HSE06 single point with band energies (64 atoms, 8 k-points, bands at 4 k-points): 31 s on 32 vCPUs (AMD EPYC).", "r²SCAN+SOC single point with band energies (64 atoms, 18 k-points, with a search for the band edges over many further k-points): 42 s on 16 vCPUs (AMD EPYC).", "Together these used 28 vCPU-minutes.", "Of these, the runs added for a study of the band edges with spin–orbit coupling (methods run: r²SCAN+SOC) used 11 vCPU-minutes.", "A calculation may also rest on runs that weren't added for it."]}}